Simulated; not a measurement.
{"material": "Ni₅Sb₂ with Fe on 4 of 20 Ni sites and Sn on 2 of 8 Sb sites", "family": "alloyed compounds of solder joints and wire bonds", "design": {"compound": "Ni5Sb2", "pad_additive": "Fe", "pad_percent": 20, "solder_additive": "Sn", "solder_percent": 30}, "formula": "Ni8Fe2Sb3Sn", "started_from": "a measured structure of the plain compound (Heinrich et al., Journal of the Less-Common Metals 60, 65, 1978; Crystallography Open Database 1540067)", "space_group_of_that_start": "C2", "method": "r²SCAN, at 0 K, with the cell and atoms relaxed and without spin–orbit coupling", "check_against_measurements": {"summary": "For plain compounds the change of volume passed its check against diffraction, where differences between two missed by 1.6 percentage points (root mean square, 106 crystals), or 2.1 for those of Fe and Co (19). So did an additive's effect on it in alloys without Fe or Co, missing by 0.8 in 10 series. The heat was compared with calorimetry on 52 crystals, and on 11 additions, whose effects it missed by 3.7 kJ for each mole of atoms, against a bar of 2.5, and the energy above rivals is unchecked.", "properties": {"change of volume": {"bar": "missed, with an error in an additive's effect of 1.01 percentage points in alloys with Fe or Co, the only ones that missed, against a bar of 1 and 1.7 for predicting no change", "least_change_taken_as_resolved": "2.2 percentage points"}, "heat of reaction": {"bar": "missed, with an error in a change of 11 kJ for each mole of atoms, against a bar of 8 and 27 for predicting no change", "least_change_taken_as_resolved": "11.1 kJ/mol of atoms"}}}, "warnings": "The compound is in the lowest of the ordered structures that were tried, which isn't always the one that is known, and it may form only when hot or under pressure. Most measured compounds of Cu, Ni, Fe and Co give out more heat than is calculated, so a positive heat needn't mean that one doesn't form. The rivals are the elements and a list of binary compounds, calculated in the same way, with no solid solutions or ternary compounds. Phonons aren't tested.", "volume_change_on_forming_from_the_solid_elements_percent": -17.29, "heat_of_formation_kJ_per_mole_of_atoms": -7.2, "energy_above_its_rivals_kJ_per_mole_of_atoms": 12.43, "rivals_lowest_mixture_by_shares_of_the_atoms": {"Ni3Fe": 0.214, "Ni3Sn2": 0.179, "NiFe": 0.179, "NiSb": 0.429}, "largest_move_of_an_atom_on_relaxing_angstrom": 0.17, "largest_strain_of_the_cells_shape_percent": 2.9, "passes_the_test_of_stability": false, "test_of_stability": "On relaxing, no atom moves by over 0.6 Å and the cell's shape strains by at most 12%. The crystal also lies at most 5 kJ for each mole of atoms above its rivals, or, if the compound without additives already lies above its own rivals, at most 5 kJ more than that.", "volume_cubic_angstrom_per_atom": 13.589, "density_g_per_cm3": 9.298, "structure_before_relaxing": {"cell_angstrom": [[6.9593, 0.0, 0.0], [-2.2655, 6.6287, 0.0], [-0.5331, -0.8384, 8.0613]], "symbols": ["Fe", "Fe", "Ni", "Ni", "Ni", "Ni", "Fe", "Ni", "Ni", "Ni", "Sb", "Sb", "Sb", "Sb", "Fe", "Ni", "Ni", "Ni", "Ni", "Ni", "Ni", "Ni", "Ni", "Ni", "Sb", "Sb", "Sn", "Sn"], "fractional_positions": [[0.0, -0.0, -0.0], [0.74945, 0.74945, 0.74945], [0.5742, 0.3702, 0.7774], [0.1754, 0.3794, 0.9722], [0.65055, 0.37935, 0.22505], [0.58945, 0.86065, 0.01495], [0.21865, 0.76285, 0.01835], [0.79045, 0.24625, 0.99075], [0.9717, 0.5091, 0.7657], [0.0344, 0.497, 0.2404], [0.83165, 0.62345, 0.02475], [0.42065, 0.62885, 0.22755], [0.38915, 0.13655, 0.98635], [0.36005, 0.61265, 0.76285], [0.5, 0.5, 0.5], [0.24945, 0.24945, 0.24945], [0.0742, 0.8702, 0.2774], [0.6754, 0.8794, 0.4722], [0.15055, 0.87935, 0.72505], [0.08945, 0.36065, 0.51495], [0.71865, 0.26285, 0.51835], [0.29045, 0.74625, 0.49075], [0.4717, 0.0091, 0.2657], [0.5344, 0.997, 0.7404], [0.33165, 0.12345, 0.52475], [0.92065, 0.12885, 0.72755], [0.88915, 0.63655, 0.48635], [0.86005, 0.11265, 0.26285]]}, "structure_after_relaxing": {"cell_angstrom": [[7.0025, 0.0924, -0.1107], [-2.1917, 6.633, -0.0565], [-0.6757, -0.9626, 8.1802]], "symbols": ["Fe", "Fe", "Ni", "Ni", "Ni", "Ni", "Fe", "Ni", "Ni", "Ni", "Sb", "Sb", "Sb", "Sb", "Fe", "Ni", "Ni", "Ni", "Ni", "Ni", "Ni", "Ni", "Ni", "Ni", "Sb", "Sb", "Sn", "Sn"], "fractional_positions": [[-0.00109, -0.00397, -0.00318], [0.75391, 0.7526, 0.75207], [0.58198, 0.3731, 0.77306], [0.1671, 0.37606, 0.97697], [0.6396, 0.38056, 0.24084], [0.60319, 0.86091, 0.01411], [0.20102, 0.76707, 0.01426], [0.78754, 0.23708, 0.98488], [0.9627, 0.51457, 0.76829], [0.04102, 0.49455, 0.23346], [0.81308, 0.60918, 0.03489], [0.4228, 0.62783, 0.22536], [0.40173, 0.14796, 0.98371], [0.34985, 0.60901, 0.76835], [0.50957, 0.50622, 0.50762], [0.24831, 0.24668, 0.24882], [0.08519, 0.87392, 0.2705], [0.67012, 0.87965, 0.48001], [0.14279, 0.88669, 0.73248], [0.11309, 0.36645, 0.5132], [0.71134, 0.262, 0.51432], [0.29245, 0.74124, 0.48743], [0.46287, 0.00409, 0.26164], [0.53754, 0.98998, 0.73915], [0.32927, 0.1152, 0.52284], [0.92499, 0.13926, 0.71735], [0.90431, 0.64139, 0.47825], [0.85523, 0.11221, 0.27082]]}, "additives_sites": "One ordered arrangement, the lowest that the learned potential PET-MAD found on relaxing candidates. It also gave the starting volume.", "moments_from_a_parallel_start_bohr_magnetons": [2.78, 2.84, 0.18, 0.14, 0.06, 0.16, 2.74, 0.08, 0.15, 0.01, -0.01, -0.02, -0.02, -0.02, 2.81, 0.18, 0.26, 0.23, 0.18, -0.0, 0.18, 0.12, 0.09, 0.05, -0.01, -0.01, -0.02, -0.01], "run_times": ["search of arrangements with the learned potential PET-MAD (28 atoms): 167 s on 16 vCPUs (AMD EPYC).", "r²SCAN relaxation of the cell, 2 runs (28 atoms): 4,617 to 5,234 s each on 16 vCPUs (AMD EPYC, Intel Xeon).", "r²SCAN relaxation of the cell, 2 runs (28 atoms): 2,274 to 5,315 s each on 60 vCPUs (AMD EPYC)."]}